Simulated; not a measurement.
{"subject": "A step of wet etching: the Ta–O bond of TaO(OH)₂–OTaO(OH)₂, attacked in water by H₂O₂, keeping its O–O bond, with 3 further water molecules", "context": "The cluster is a free molecule that stands for one site of Ta₂O₅, with no lattice to hold it. A metal starts with at most four neighbours here, fewer than it has in many solids, and so may react far more easily than its film. Its levels include its uptake of water, which is taken to be fast, so they aren't like for like with a nonmetal's. It can take up only the case's own few waters, which it shares with any second metal, so it may still have too few. The etchant is met in peroxide baths. Clusters and etchants are crossed systematically, so this needn't be a workable etch, and one step's rate isn't a film's etch rate.", "cluster_smiles": "[O]=[Ta]([OH])([OH])[O:2][Ta:1](=[O])([OH])[OH]", "etchant_smiles": "[OH:3]O", "numbered_atoms": "1 is the centre, 2 leaves it, and 3 or an atom like it attacks. Protons on N, O, S and halogens are free to move, so the names are of the starting forms.", "total_charge": 0, "method": {"search": "A learned potential (OrbMol-v2), with a correction for the solvent that we fitted to DFT, searched at random for the complexes, intermediates and saddles, with protons passing directly or by way of the other molecules. It kept only paths on which the named etchant breaks the named bond, though a water may bind the centre too, and which leave the cluster's other bonds whole. So an attack by another of the molecules, on another bond or on a capping group may be faster. It also left out structures with a further bridge to a metal, which can be much lower. Most of that search ran on a quicker network that we taught to copy the potential, which then refined the lowest. A second search tried more of the waters on each metal, and other ways of sharing them and their protons, at the minima and saddles of the likelier paths, and a third did so again at those that then seemed to decide the barrier. DFT converged those that seemed clearly lower, and ωB97M-V chose among them. B3LYP-D4 binds each of a metal's ligands about 10 kJ/mol more weakly than ωB97M-V. That, and its liking for H₃O⁺, were then allowed for in choosing those forms, the paths and the side wells. All structures are closed shells, so no path by way of radicals, or of the solid's own electrons and holes, was searched.", "structures_and_vibrations": "B3LYP-D4 in PySCF, in a C-PCM continuum of water with SMD's radii (but at least 2 Å for metals), then converged the lowest candidates, followed each saddle downhill to both its ends by relaxations in short steps, and gave the vibrations, by differences of its forces. Its basis is def2-SVP on H to F, and def2-TZVP on heavier atoms without the main groups' f functions, with diffuse functions on N, chalcogens and halogens. Every structure, vibration and energy here is from DFT or beyond. ", "energies": "Final energies are single points by PySCF, in the def2-TZVPD basis with density fitting, in SMD's continuum of water at 25 °C, with SMD18's radii for Br and I and at least 2 Å for each metal. Elements past Kr have def2's scalar-relativistic core potentials, and there is no other relativity, no spin–orbit coupling and no counterpoise correction. The second continuum is C-PCM, with 1.2 times the van der Waals radii (1.32 Å for H, and at least 2.4 Å for metals) and no surface tensions. The values in a vacuum are on the same structures. There most ions with two or more negative charges don't bind their last electrons, which only the basis holds in. CCSD(T) is a composite estimate of its basis limit in a vacuum, with ωB97M-V's solvation energy added: Hartree–Fock in quadruple zeta, MP2's correlation extrapolated from triple and quadruple zeta (both by PySCF), and Psi4's DLPNO-CCSD(T) less its local MP2 in triple zeta, with its normal cut-offs, but for a tight one on pairs and looser ones on triples. The bases are jun-cc-pV(n+d)Z for H, B to F and Al to Cl, cc-pwCVnZ for the d block, and aug-cc-pwCVnZ less its highest diffuse shell for the heavier p block, with core potentials from Cu on. The d block's outer cores and the heavier p block's d shells are correlated, and other cores are frozen. On 14 small reactions of ours, the local approximation was 0.014 eV (0.6% of their mean size) from canonical CCSD(T) on average, and at most 0.04 eV (3%), and bound every complex a little too weakly.", "charges_and_bond_orders": "Charges, Wiberg's bond orders (both in intrinsic atomic orbitals) and frontier levels are ωB97M-V's in SMD. Atoms are numbered by their lines in that point's own structure, and angles are in degrees.", "free_energies": "A free energy adds to each method's energy the zero-point and thermal terms of a rigid rotor and harmonic oscillator, with Grimme's free-rotor entropy for soft modes, at 1 mol/L. Each state is the lowest arrangement that was found for it, with no symmetry number or entropy of conformers, so values are for one bond. Changes of conformer and of hydrogen bonds, the moves of protons away from an intermediate's centre or within the reactants' and products' complexes, and a metal's uptake of water are all taken to be fast.", "barriers_and_rates": "The barrier is the largest rise in free energy along the path, from the separate reactants, their complex, or any intermediate that is reached before that rise's top. B3LYP-D4, with estimated thermal terms, judges which minima off the path are so reached. But where such a minimum seemed deep enough to raise the barrier, and its way in lay within about 30 kJ/mol of that top, ωB97M-V at 25 °C settles it for all methods. Every method's barrier is along the path that is lowest by ωB97M-V, which needn't be its own lowest. Rates are Eyring's, with no tunnelling or recrossing. The continuum is that of pure water at 25 °C at every temperature, which is a rough stand-in for a hot or concentrated bath, and its own entropy is counted in the energy. Bringing molecules together costs a gas's entropy here, so a barrier from the separate reactants probably grows too fast with temperature, by roughly 15 kJ/mol in 100 K, and these rates give no reliable activation energy."}, "known_errors": "These calculations missed their check against measurements, in every method. On 31 measured rates of molecules in water, ωB97M-V's barriers are 13 kJ/mol (17%) off on average, which is over a hundredfold in rate. It orders 49 of 53 clearly different pairs of molecules' rates rightly, but its differences are about as far off as the measured ones are large. Against 19 etch rates of Si, Ge and their compounds, each taken as one site's barrier, it's 27 kJ/mol (30%) off, and orders only 16 of 21 clear pairs rightly, so it doesn't predict selectivities. Its 22 activation energies are 30 kJ/mol (51%) too low on average. No molecule tested an oxidation, fluoride's attack on Si, or any bond of Si or Ge but Si–O, and nothing tested HfO₂, ZrO₂, a low-k film or any III–V compound but AlN. For metals, ωB97M-V's barriers are 15 kJ/mol (29%) too low on average for eight exchanges on dissolved Al and Ga. Against nine etch rates of metals' oxides they are 44 (54%) too low, and order only 8 of 14 clear pairs rightly. In our own tests, three new searches in place of the one, with an earlier and less thorough way of following them up, moved 102 barriers by 4 kJ/mol (6%) on average, 13 of them by over 10, and by at most 26. Converging and vibrating the structures again in a triple-zeta basis on every atom moved 21 smaller cases' barriers by 1.2 kJ/mol (1.4%) on average, and by at most 4. The forces leave out the grid's response. Adding it, on a finer grid, moved 34 structures' free energies by 0.3 kJ/mol on average (0.4% of a typical barrier), and by at most 3.", "separate_reactants": {"about": "The zero of every level is the cluster alone at 1 mol/L, and the etchant together with its waters at 1 mol/L, each in the continuum. Its metal has taken up no more water there, so the other levels include any that it then binds.", "cluster": {"centre": "Ta6", "centre's_charge": 2.02, "centre's_neighbours": [{"atoms": "Ta6–O5", "group": "O(Ta), which leaves", "length_ang": 1.925, "bond_order": 0.86, "charge": -0.82, "hydrogen_bonds_accepted": 0}, {"atoms": "Ta6–O7", "group": "O", "length_ang": 1.758, "bond_order": 1.72, "charge": -0.82, "hydrogen_bonds_accepted": 0, "angle_from_the_leaving_atom": 108}, {"atoms": "Ta6–O8", "group": "OH", "length_ang": 1.923, "bond_order": 0.92, "charge": -0.82, "hydrogen_bonds_accepted": 0, "angle_from_the_leaving_atom": 110}, {"atoms": "Ta6–O9", "group": "OH", "length_ang": 1.923, "bond_order": 0.91, "charge": -0.82, "hydrogen_bonds_accepted": 0, "angle_from_the_leaving_atom": 110}], "highest_filled_eV": -11.182, "lowest_empty_eV": 0.544}, "etchant_with_its_waters": {"molecules": "H₂O₂ + 3 H₂O", "highest_filled_eV": -10.452}}, "mechanism": "binding first: the metal takes a new group, beside its waters or in place of one, and the bond breaks afterwards", "lowest_path_found": [{"point": "the reactants' complex", "molecules": "Ta₂H₁₀O₁₀ + H₂O₂", "free_energy_at_25_C_kJ_per_mol": {"ωB97M-V": -68.1, "PBE0-D3(BJ)": -50.5, "r²SCAN-D4": -71.0, "LC-ωPBE-D3(BJ)": -69.6, "ωB97M-V in C-PCM": -114.8}, "energy_without_thermal_terms_by_ωB97M-V_kJ_per_mol": -130.3, "centre": "Ta6", "centre's_charge": 2.04, "centre's_neighbours": [{"atoms": "Ta6–O5", "group": "O(Ta), which leaves", "length_ang": 1.957, "bond_order": 0.78, "charge": -0.81, "hydrogen_bonds_accepted": 0}, {"atoms": "Ta6–O7", "group": "OH", "length_ang": 1.986, "bond_order": 0.74, "charge": -0.81, "hydrogen_bonds_accepted": 1, "angle_from_the_leaving_atom": 85}, {"atoms": "Ta6–O8", "group": "OH", "length_ang": 1.91, "bond_order": 0.97, "charge": -0.82, "hydrogen_bonds_accepted": 0, "angle_from_the_leaving_atom": 90}, {"atoms": "Ta6–O9", "group": "OH", "length_ang": 1.943, "bond_order": 0.87, "charge": -0.83, "hydrogen_bonds_accepted": 0, "angle_from_the_leaving_atom": 90}, {"atoms": "Ta6–O13", "group": "OH", "length_ang": 1.907, "bond_order": 0.99, "charge": -0.77, "hydrogen_bonds_accepted": 0, "angle_from_the_leaving_atom": 175}], "imaginary_modes_counted_as_real_per_cm": ["18i"]}, {"point": "saddle 1", "what": "Between the two ends of its descents, Ta6–O11 forms.", "unstable_mode_per_cm": "116i", "that_mode_mostly_changes": ["Ta6–O11"], "free_energy_at_25_C_kJ_per_mol": {"ωB97M-V": -55.9, "PBE0-D3(BJ)": -36.2, "r²SCAN-D4": -59.3, "LC-ωPBE-D3(BJ)": -53.5, "ωB97M-V in C-PCM": -92.3}, "energy_without_thermal_terms_by_ωB97M-V_kJ_per_mol": -135.6, "centre": "Ta6", "centre's_charge": 1.93, "centre's_neighbours": [{"atoms": "Ta6–O5", "group": "O(Ta), which leaves", "length_ang": 1.949, "bond_order": 0.79, "charge": -0.82, "hydrogen_bonds_accepted": 0}, {"atoms": "Ta6–O7", "group": "OH", "length_ang": 1.959, "bond_order": 0.82, "charge": -0.85, "hydrogen_bonds_accepted": 0, "angle_from_the_leaving_atom": 141}, {"atoms": "Ta6–O8", "group": "O", "length_ang": 1.762, "bond_order": 1.73, "charge": -0.8, "hydrogen_bonds_accepted": 0, "angle_from_the_leaving_atom": 108}, {"atoms": "Ta6–O9", "group": "OH₂", "length_ang": 2.256, "bond_order": 0.32, "charge": -0.71, "hydrogen_bonds_accepted": 0, "angle_from_the_leaving_atom": 79}, {"atoms": "Ta6–O11", "group": "OH(O)", "length_ang": 3.16, "bond_order": 0.04, "charge": -0.45, "hydrogen_bonds_accepted": 0, "angle_from_the_leaving_atom": 74}, {"atoms": "Ta6–O13", "group": "OH", "length_ang": 1.978, "bond_order": 0.77, "charge": -0.82, "hydrogen_bonds_accepted": 1, "angle_from_the_leaving_atom": 94}]}, {"point": "intermediate 1", "what": "an intermediate with the bond whole, and a new group other than water on the metal", "molecules": "Ta₂H₁₂O₁₂", "free_energy_at_25_C_kJ_per_mol": {"ωB97M-V": -88.6, "PBE0-D3(BJ)": -64.8, "r²SCAN-D4": -92.9, "LC-ωPBE-D3(BJ)": -90.0, "ωB97M-V in C-PCM": -144.1}, "energy_without_thermal_terms_by_ωB97M-V_kJ_per_mol": -153.7, "centre": "Ta6", "centre's_charge": 1.99, "centre's_neighbours": [{"atoms": "Ta6–O5", "group": "O(Ta), which leaves", "length_ang": 1.93, "bond_order": 0.88, "charge": -0.81, "hydrogen_bonds_accepted": 0}, {"atoms": "Ta6–O7", "group": "OH", "length_ang": 2.02, "bond_order": 0.68, "charge": -0.83, "hydrogen_bonds_accepted": 1, "angle_from_the_leaving_atom": 84}, {"atoms": "Ta6–O8", "group": "OH", "length_ang": 1.933, "bond_order": 0.92, "charge": -0.8, "hydrogen_bonds_accepted": 0, "angle_from_the_leaving_atom": 163}, {"atoms": "Ta6–O9", "group": "OH", "length_ang": 1.917, "bond_order": 0.95, "charge": -0.79, "hydrogen_bonds_accepted": 0, "angle_from_the_leaving_atom": 99}, {"atoms": "Ta6–O11", "group": "OH(O)", "length_ang": 2.352, "bond_order": 0.26, "charge": -0.41, "hydrogen_bonds_accepted": 0, "angle_from_the_leaving_atom": 82}, {"atoms": "Ta6–O12", "group": "OH", "length_ang": 2.005, "bond_order": 0.71, "charge": -0.85, "hydrogen_bonds_accepted": 1, "angle_from_the_leaving_atom": 91}], "imaginary_modes_counted_as_real_per_cm": ["43i"]}, {"point": "saddle 2", "what": "Between the two ends of its descents, H26 moves from O11 to O14.", "unstable_mode_per_cm": "519i", "that_mode_mostly_changes": ["O11–H26", "O14–H26"], "free_energy_at_25_C_kJ_per_mol": {"ωB97M-V": -90.8, "PBE0-D3(BJ)": -68.8, "r²SCAN-D4": -99.3, "LC-ωPBE-D3(BJ)": -94.4, "ωB97M-V in C-PCM": -146.0}, "energy_without_thermal_terms_by_ωB97M-V_kJ_per_mol": -147.4, "note": "By ωB97M-V, with the thermal terms, it lies under a neighbouring minimum, and so is no barrier from that side.", "centre": "Ta6", "centre's_charge": 1.99, "centre's_neighbours": [{"atoms": "Ta6–O5", "group": "O(Ta), which leaves", "length_ang": 1.958, "bond_order": 0.8, "charge": -0.8, "hydrogen_bonds_accepted": 0}, {"atoms": "Ta6–O7", "group": "OH", "length_ang": 1.928, "bond_order": 0.93, "charge": -0.79, "hydrogen_bonds_accepted": 0, "angle_from_the_leaving_atom": 169}, {"atoms": "Ta6–O8", "group": "OH", "length_ang": 2.023, "bond_order": 0.67, "charge": -0.83, "hydrogen_bonds_accepted": 1, "angle_from_the_leaving_atom": 84}, {"atoms": "Ta6–O9", "group": "OH", "length_ang": 1.929, "bond_order": 0.91, "charge": -0.8, "hydrogen_bonds_accepted": 0, "angle_from_the_leaving_atom": 95}, {"atoms": "Ta6–O11", "group": "O(O)", "length_ang": 2.245, "bond_order": 0.35, "charge": -0.46, "hydrogen_bonds_accepted": 1, "angle_from_the_leaving_atom": 83}, {"atoms": "Ta6–O12", "group": "OH", "length_ang": 2.001, "bond_order": 0.72, "charge": -0.85, "hydrogen_bonds_accepted": 1, "angle_from_the_leaving_atom": 91}], "other_changing_bonds": [{"atoms": "O11–H26", "length_ang": 1.217, "bond_order": 0.4}, {"atoms": "O14–H26", "length_ang": 1.19, "bond_order": 0.43}]}, {"point": "intermediate 2", "what": "an intermediate with the bond whole, and a new group other than water on the metal", "molecules": "Ta₂H₁₂O₁₂", "free_energy_at_25_C_kJ_per_mol": {"ωB97M-V": -90.4, "PBE0-D3(BJ)": -66.9, "r²SCAN-D4": -95.4, "LC-ωPBE-D3(BJ)": -92.2, "ωB97M-V in C-PCM": -144.1}, "energy_without_thermal_terms_by_ωB97M-V_kJ_per_mol": -153.9, "centre": "Ta6", "centre's_charge": 1.98, "centre's_neighbours": [{"atoms": "Ta6–O5", "group": "O(Ta), which leaves", "length_ang": 1.925, "bond_order": 0.89, "charge": -0.8, "hydrogen_bonds_accepted": 0}, {"atoms": "Ta6–O7", "group": "OH", "length_ang": 1.925, "bond_order": 0.93, "charge": -0.79, "hydrogen_bonds_accepted": 0, "angle_from_the_leaving_atom": 100}, {"atoms": "Ta6–O8", "group": "OH", "length_ang": 1.926, "bond_order": 0.93, "charge": -0.79, "hydrogen_bonds_accepted": 0, "angle_from_the_leaving_atom": 99}, {"atoms": "Ta6–O9", "group": "OH₂", "length_ang": 2.262, "bond_order": 0.32, "charge": -0.73, "hydrogen_bonds_accepted": 0, "angle_from_the_leaving_atom": 82}, {"atoms": "Ta6–O11", "group": "O(O)", "length_ang": 2.063, "bond_order": 0.62, "charge": -0.48, "hydrogen_bonds_accepted": 1, "angle_from_the_leaving_atom": 84}, {"atoms": "Ta6–O13", "group": "OH", "length_ang": 2.006, "bond_order": 0.71, "charge": -0.85, "hydrogen_bonds_accepted": 1, "angle_from_the_leaving_atom": 157}]}, {"point": "saddle 3", "what": "Between the two ends of its descents, Ta6–O11 goes from 2.17 to 2.00 Å, H20 moves from O11 to O13 and H23 moves from O13 to O5.", "unstable_mode_per_cm": "354i", "that_mode_mostly_changes": ["O5–H23", "O13–H23"], "free_energy_at_25_C_kJ_per_mol": {"ωB97M-V": -50.5, "PBE0-D3(BJ)": -38.0, "r²SCAN-D4": -70.2, "LC-ωPBE-D3(BJ)": -51.2, "ωB97M-V in C-PCM": -77.0}, "energy_without_thermal_terms_by_ωB97M-V_kJ_per_mol": -126.1, "centre": "Ta6", "centre's_charge": 1.95, "centre's_neighbours": [{"atoms": "Ta6–O5", "group": "O(Ta), which leaves", "length_ang": 1.998, "bond_order": 0.71, "charge": -0.85, "hydrogen_bonds_accepted": 1}, {"atoms": "Ta6–O1", "group": "OH₂", "length_ang": 2.251, "bond_order": 0.34, "charge": -0.71, "hydrogen_bonds_accepted": 0, "angle_from_the_leaving_atom": 85}, {"atoms": "Ta6–O7", "group": "OH", "length_ang": 1.944, "bond_order": 0.89, "charge": -0.81, "hydrogen_bonds_accepted": 0, "angle_from_the_leaving_atom": 159}, {"atoms": "Ta6–O8", "group": "OH", "length_ang": 1.973, "bond_order": 0.81, "charge": -0.84, "hydrogen_bonds_accepted": 0, "angle_from_the_leaving_atom": 97}, {"atoms": "Ta6–O9", "group": "OH₂", "length_ang": 2.259, "bond_order": 0.33, "charge": -0.72, "hydrogen_bonds_accepted": 0, "angle_from_the_leaving_atom": 79}, {"atoms": "Ta6–O10", "group": "O(O)", "length_ang": 1.972, "bond_order": 0.77, "charge": -0.47, "hydrogen_bonds_accepted": 0, "angle_from_the_leaving_atom": 99}, {"atoms": "Ta6–O11", "group": "O(O)", "length_ang": 2.037, "bond_order": 0.62, "charge": -0.48, "hydrogen_bonds_accepted": 1, "angle_from_the_leaving_atom": 90}], "other_changing_bonds": [{"atoms": "O5–H23", "length_ang": 1.351, "bond_order": 0.29}, {"atoms": "O11–H20", "length_ang": 1.636, "bond_order": 0.14}, {"atoms": "O13–H23", "length_ang": 1.112, "bond_order": 0.52}]}, {"point": "intermediate 3", "what": "an intermediate with the bond whole, and a new group other than water on the metal", "molecules": "Ta₂H₁₂O₁₂", "free_energy_at_25_C_kJ_per_mol": {"ωB97M-V": -100.8, "PBE0-D3(BJ)": -73.7, "r²SCAN-D4": -109.1, "LC-ωPBE-D3(BJ)": -100.9, "ωB97M-V in C-PCM": -142.2}, "energy_without_thermal_terms_by_ωB97M-V_kJ_per_mol": -176.7, "centre": "Ta6", "centre's_charge": 1.96, "centre's_neighbours": [{"atoms": "Ta6–O5", "group": "OH(Ta), which leaves", "length_ang": 2.098, "bond_order": 0.51, "charge": -0.81, "hydrogen_bonds_accepted": 0}, {"atoms": "Ta6–O4", "group": "OH₂", "length_ang": 2.216, "bond_order": 0.36, "charge": -0.72, "hydrogen_bonds_accepted": 0, "angle_from_the_leaving_atom": 81}, {"atoms": "Ta6–O7", "group": "OH₂", "length_ang": 2.239, "bond_order": 0.35, "charge": -0.71, "hydrogen_bonds_accepted": 0, "angle_from_the_leaving_atom": 80}, {"atoms": "Ta6–O8", "group": "OH", "length_ang": 1.968, "bond_order": 0.83, "charge": -0.84, "hydrogen_bonds_accepted": 0, "angle_from_the_leaving_atom": 94}, {"atoms": "Ta6–O9", "group": "OH", "length_ang": 1.937, "bond_order": 0.91, "charge": -0.8, "hydrogen_bonds_accepted": 0, "angle_from_the_leaving_atom": 162}, {"atoms": "Ta6–O10", "group": "O(O)", "length_ang": 1.965, "bond_order": 0.79, "charge": -0.47, "hydrogen_bonds_accepted": 0, "angle_from_the_leaving_atom": 94}, {"atoms": "Ta6–O11", "group": "O(O)", "length_ang": 1.983, "bond_order": 0.74, "charge": -0.49, "hydrogen_bonds_accepted": 0, "angle_from_the_leaving_atom": 90}]}, {"point": "saddle 4", "what": "Between the two ends of its descents, Ta6–O5 breaks and H19 moves from O9 to O1.", "unstable_mode_per_cm": "88i", "that_mode_mostly_changes": ["O5–Ta6"], "free_energy_at_25_C_kJ_per_mol": {"ωB97M-V": -50.5, "PBE0-D3(BJ)": -29.1, "r²SCAN-D4": -63.0, "LC-ωPBE-D3(BJ)": -50.7, "ωB97M-V in C-PCM": -89.2}, "energy_without_thermal_terms_by_ωB97M-V_kJ_per_mol": -116.3, "centre": "Ta6", "centre's_charge": 1.98, "centre's_neighbours": [{"atoms": "Ta6–O5", "group": "OH(Ta), which leaves", "length_ang": 3.072, "bond_order": 0.06, "charge": -0.8, "hydrogen_bonds_accepted": 0}, {"atoms": "Ta6–O7", "group": "OH", "length_ang": 1.949, "bond_order": 0.9, "charge": -0.81, "hydrogen_bonds_accepted": 0, "angle_from_the_leaving_atom": 167}, {"atoms": "Ta6–O8", "group": "OH", "length_ang": 2.029, "bond_order": 0.65, "charge": -0.83, "hydrogen_bonds_accepted": 1, "angle_from_the_leaving_atom": 72}, {"atoms": "Ta6–O9", "group": "OH", "length_ang": 2.056, "bond_order": 0.6, "charge": -0.83, "hydrogen_bonds_accepted": 1, "angle_from_the_leaving_atom": 81}, {"atoms": "Ta6–O10", "group": "O(O)", "length_ang": 2.011, "bond_order": 0.66, "charge": -0.54, "hydrogen_bonds_accepted": 0, "angle_from_the_leaving_atom": 66}, {"atoms": "Ta6–O11", "group": "O(O)", "length_ang": 1.995, "bond_order": 0.71, "charge": -0.52, "hydrogen_bonds_accepted": 0, "angle_from_the_leaving_atom": 109}, {"atoms": "Ta6–O13", "group": "OH", "length_ang": 1.947, "bond_order": 0.86, "charge": -0.83, "hydrogen_bonds_accepted": 0, "angle_from_the_leaving_atom": 76}], "other_changing_bonds": [{"atoms": "O1–H19", "length_ang": 1.042, "bond_order": 0.61}, {"atoms": "O9–H19", "length_ang": 1.468, "bond_order": 0.22}]}, {"point": "the products' complex", "molecules": "TaH₈O₆⁺ + TaH₄O₆⁻", "free_energy_at_25_C_kJ_per_mol": {"ωB97M-V": -69.0, "PBE0-D3(BJ)": -50.6, "r²SCAN-D4": -79.6, "LC-ωPBE-D3(BJ)": -66.0, "ωB97M-V in C-PCM": -109.9}, "energy_without_thermal_terms_by_ωB97M-V_kJ_per_mol": -134.4, "centre": "Ta6", "centre's_charge": 1.92, "centre's_neighbours": [{"atoms": "Ta6–O5", "group": "OH₂(Ta), which leaves", "length_ang": 3.958, "bond_order": 0, "charge": -0.71, "hydrogen_bonds_accepted": 0}, {"atoms": "Ta6–O7", "group": "OH", "length_ang": 1.959, "bond_order": 0.83, "charge": -0.85, "hydrogen_bonds_accepted": 0}, {"atoms": "Ta6–O8", "group": "OH", "length_ang": 1.962, "bond_order": 0.82, "charge": -0.85, "hydrogen_bonds_accepted": 0}, {"atoms": "Ta6–O9", "group": "O", "length_ang": 1.793, "bond_order": 1.53, "charge": -0.79, "hydrogen_bonds_accepted": 1}, {"atoms": "Ta6–O10", "group": "O(O)", "length_ang": 2.036, "bond_order": 0.57, "charge": -0.51, "hydrogen_bonds_accepted": 1}, {"atoms": "Ta6–O11", "group": "O(O)", "length_ang": 2.03, "bond_order": 0.58, "charge": -0.51, "hydrogen_bonds_accepted": 1}, {"atoms": "Ta6–O13", "group": "OH₂", "length_ang": 2.448, "bond_order": 0.19, "charge": -0.73, "hydrogen_bonds_accepted": 0}]}], "barrier": {"at_25_C_kJ_per_mol": {"ωB97M-V": 74.6, "PBE0-D3(BJ)": 69.3, "r²SCAN-D4": 70.1, "LC-ωPBE-D3(BJ)": 72.1, "ωB97M-V in C-PCM": 97.5}, "range_over_the_methods_kJ_per_mol": 28.2, "that_range_as_percent_of_ωB97M-V's_barrier": 38, "by_ωB97M-V_it_runs": "from intermediate 4, a side well that is reached more easily than that top, to saddle 4", "its_parts_by_ωB97M-V_kJ_per_mol": {"energy_in_a_vacuum": 93.8, "the_continuum": -13.2, "zero_point_energy": -7.4, "thermal_enthalpy": -2.2, "minus_T_times_entropy": 3.6}, "the_same_rise_by_the_structures'_B3LYP-D4_kJ_per_mol": 69.8}, "rates": [{"celsius": 25, "barrier_by_ωB97M-V_kJ_per_mol": 74.6, "log10_of_the_rate_per_second_with_1_mol_per_L_of_etchant": {"ωB97M-V": -0.3, "PBE0-D3(BJ)": 0.6, "r²SCAN-D4": 0.5, "LC-ωPBE-D3(BJ)": 0.2, "ωB97M-V in C-PCM": -4.3}}, {"celsius": 80, "barrier_by_ωB97M-V_kJ_per_mol": 76.5, "log10_of_the_rate_per_second_with_1_mol_per_L_of_etchant": {"ωB97M-V": 1.6, "PBE0-D3(BJ)": 2.5, "r²SCAN-D4": 2.4, "LC-ωPBE-D3(BJ)": 2.0, "ωB97M-V in C-PCM": -1.8}}], "other_minima": [{"point": "intermediate 4", "what": "an intermediate with the bond whole, and a new group other than water on the metal", "molecules": "Ta₂H₁₂O₁₂", "free_energy_at_25_C_kJ_per_mol": {"ωB97M-V": -125.0, "PBE0-D3(BJ)": -98.4, "r²SCAN-D4": -133.1, "LC-ωPBE-D3(BJ)": -122.8, "ωB97M-V in C-PCM": -174.4}, "energy_without_thermal_terms_by_ωB97M-V_kJ_per_mol": -196.9, "centre": "Ta6", "centre's_charge": 1.94, "centre's_neighbours": [{"atoms": "Ta6–O5", "group": "O(Ta), which leaves", "length_ang": 1.95, "bond_order": 0.8, "charge": -0.81, "hydrogen_bonds_accepted": 0}, {"atoms": "Ta6–O7", "group": "OH", "length_ang": 1.972, "bond_order": 0.81, "charge": -0.84, "hydrogen_bonds_accepted": 0, "angle_from_the_leaving_atom": 97}, {"atoms": "Ta6–O8", "group": "OH", "length_ang": 1.959, "bond_order": 0.84, "charge": -0.84, "hydrogen_bonds_accepted": 0, "angle_from_the_leaving_atom": 157}, {"atoms": "Ta6–O9", "group": "OH₂", "length_ang": 2.246, "bond_order": 0.33, "charge": -0.72, "hydrogen_bonds_accepted": 0, "angle_from_the_leaving_atom": 79}, {"atoms": "Ta6–O10", "group": "O(O)", "length_ang": 1.974, "bond_order": 0.76, "charge": -0.48, "hydrogen_bonds_accepted": 0, "angle_from_the_leaving_atom": 100}, {"atoms": "Ta6–O11", "group": "O(O)", "length_ang": 2.016, "bond_order": 0.64, "charge": -0.48, "hydrogen_bonds_accepted": 1, "angle_from_the_leaving_atom": 92}, {"atoms": "Ta6–O13", "group": "OH₂", "length_ang": 2.304, "bond_order": 0.29, "charge": -0.7, "hydrogen_bonds_accepted": 0, "angle_from_the_leaving_atom": 80}]}], "ways_into_side_wells": [{"from": "intermediate 2", "to": "intermediate 4", "point": "saddle 5", "what": "Between the two ends of its descents, Ta6–O11 goes from 2.24 to 2.02 Å and H20 moves from O11 to O14.", "unstable_mode_per_cm": "57i", "that_mode_mostly_changes": ["O14–H20"], "free_energy_at_25_C_kJ_per_mol": {"ωB97M-V": -71.6, "PBE0-D3(BJ)": -41.4, "r²SCAN-D4": -75.6, "LC-ωPBE-D3(BJ)": -68.6, "ωB97M-V in C-PCM": -119.0}, "energy_without_thermal_terms_by_ωB97M-V_kJ_per_mol": -138.6, "centre": "Ta6", "centre's_charge": 1.97, "centre's_neighbours": [{"atoms": "Ta6–O5", "group": "O(Ta), which leaves", "length_ang": 1.93, "bond_order": 0.87, "charge": -0.81, "hydrogen_bonds_accepted": 0}, {"atoms": "Ta6–O7", "group": "OH", "length_ang": 1.974, "bond_order": 0.8, "charge": -0.85, "hydrogen_bonds_accepted": 0, "angle_from_the_leaving_atom": 100}, {"atoms": "Ta6–O8", "group": "OH", "length_ang": 1.969, "bond_order": 0.82, "charge": -0.84, "hydrogen_bonds_accepted": 0, "angle_from_the_leaving_atom": 166}, {"atoms": "Ta6–O9", "group": "OH", "length_ang": 2.06, "bond_order": 0.61, "charge": -0.84, "hydrogen_bonds_accepted": 1, "angle_from_the_leaving_atom": 83}, {"atoms": "Ta6–O10", "group": "O(O)", "length_ang": 2.025, "bond_order": 0.64, "charge": -0.45, "hydrogen_bonds_accepted": 0, "angle_from_the_leaving_atom": 91}, {"atoms": "Ta6–O11", "group": "OH(O)", "length_ang": 2.229, "bond_order": 0.32, "charge": -0.35, "hydrogen_bonds_accepted": 0, "angle_from_the_leaving_atom": 87}, {"atoms": "Ta6–O13", "group": "OH₂", "length_ang": 2.226, "bond_order": 0.36, "charge": -0.67, "hydrogen_bonds_accepted": 0, "angle_from_the_leaving_atom": 89}], "other_changing_bonds": [{"atoms": "O14–H20", "length_ang": 2.868, "bond_order": 0}]}], "net_reaction": {"about": "That bond's reaction with the neutral reagent, between separate molecules in the continuum with no explicit water, each at 1 mol/L but for water, which is pure. Against eight measured equilibria, ωB97M-V's net reactions are 28 kJ/mol (109%) too favourable for the four in which HF replaces a borate's OH, and 6 (47%) off on average for the rest.", "smiles": "OO + [O]=[Ta]([OH])([OH])[O][Ta](=[O])([OH])[OH] >> [O]=[Ta]([OH])([OH])[OH] + [O]=[Ta]([OH])([OH])[O]O", "free_energy_at_25_C_kJ_per_mol": {"ωB97M-V": 22.6, "PBE0-D3(BJ)": 24.2, "r²SCAN-D4": 15.9, "LC-ωPBE-D3(BJ)": 27.6, "CCSD(T)": 27.3, "ωB97M-V in C-PCM": 22.7}, "energy_without_thermal_terms_by_ωB97M-V_kJ_per_mol": 31.1}, "other_saddles_or_held_points": {"about": "These are the structures' own B3LYP-D4 energies, with no thermal terms, above the reactants' complex. None is on the paths above.", "list": [{"between": ["intermediate 3", "an intermediate with the bond whole, and a new group other than water on the metal"], "is_a_saddle": true, "energy_kJ_per_mol": 22.4, "changing_bonds_ang": ["O–H 1.20", "O–H 1.22", "O–H 1.03", "O–H 1.54"]}, {"between": ["intermediate 4", "intermediate 3"], "is_a_saddle": true, "energy_kJ_per_mol": 28.2, "changing_bonds_ang": ["O–H 1.54", "O–H 1.29", "O–H 1.03", "O–H 1.15"]}, {"between": ["the products' complex", "an intermediate with the bond whole, and a new group other than water on the metal"], "is_a_saddle": true, "energy_kJ_per_mol": 34.8, "changing_bonds_ang": ["O–Ta 3.17"]}, {"between": ["intermediate 3", "an intermediate with the bond whole, and a new group other than water on the metal"], "is_a_saddle": true, "energy_kJ_per_mol": 44.1, "changing_bonds_ang": ["O–H 1.31", "O–H 1.13", "O–H 1.03", "O–H 1.55"]}, {"between": ["an intermediate with the bond whole, and a new group other than water on the metal", "an intermediate with the bond whole, and a new group other than water on the metal"], "is_a_saddle": true, "energy_kJ_per_mol": 45.1, "changing_bonds_ang": ["O–H 1.37", "O–H 1.58", "O–H 1.10", "O–H 1.02"]}, {"between": ["intermediate 2", "an intermediate with the bond whole, and a new group other than water on the metal"], "is_a_saddle": true, "energy_kJ_per_mol": 47.4, "changing_bonds_ang": ["O–H 1.66", "O–H 1.35", "O–H 1.12"]}]}, "starts_in_the_search": 7343, "series": ["MO(OH)₂–OMO(OH)₂, in which what changes is the element M", "TaO(OH)₂–OTaO(OH)₂ with each etchant"], "structures_ang": {"the separate cluster": ["O -0.142 1.440 -2.378", "Ta -0.532 1.682 -0.681", "O -2.404 2.093 -0.513", "O 0.510 3.146 0.005", "O -0.118 0.062 0.274", "Ta 0.558 -1.716 0.570", "O 1.246 -2.305 -0.937", "O -0.866 -2.887 1.118", "O 1.922 -1.690 1.924", "H -3.028 2.115 -1.255", "H 1.171 3.635 -0.509", "H -1.169 -3.655 0.610", "H 2.852 -1.922 1.772"], "the reactants' complex": ["O -1.190 0.969 2.766", "Ta -1.106 1.010 0.842", "O -2.389 -0.501 0.475", "O -1.009 1.095 -1.451", "O 0.291 -0.283 0.570", "Ta 0.872 -2.103 0.150", "O 1.994 -1.230 -1.236", "O -0.939 -2.576 -0.233", "O 1.470 -2.344 1.983", "O 1.603 1.235 -2.051", "O 2.245 2.046 -1.046", "O -2.569 2.260 0.590", "O 1.559 -3.809 -0.355", "O 0.259 2.477 0.686", "H -3.289 -0.340 0.160", "H -1.507 1.829 -1.845", "H 2.552 -1.801 -1.786", "H 1.511 2.209 -0.383", "H -0.513 0.562 3.329", "H -1.616 -1.863 -0.016", "H -3.204 2.494 -0.099", "H -0.068 1.196 -1.767", "H 2.022 -4.564 -0.733", "H -0.043 3.391 0.577", "H 1.814 0.296 -1.758", "H 1.248 -1.655 2.630"], "saddle 1": ["O 1.821 -0.657 2.883", "Ta 1.263 -0.516 0.993", "O -0.464 0.209 1.727", "O 1.600 1.717 0.893", "O 0.502 -0.361 -0.777", "Ta -0.994 -0.454 -2.022", "O -2.953 -0.437 -2.039", "O -0.479 -1.377 -3.432", "O -1.363 -2.280 -0.751", "O -0.675 2.682 -0.308", "O -1.735 1.781 0.086", "O 0.765 -2.423 0.877", "O -0.752 1.407 -2.647", "O 3.128 -0.554 0.474", "H -0.483 0.580 2.621", "H 0.817 2.174 0.483", "H -3.460 -0.162 -1.260", "H -1.270 1.171 0.744", "H 1.231 -0.642 3.650", "H -2.225 -2.376 -0.316", "H 0.847 -2.979 1.667", "H 2.383 2.006 0.396", "H -0.172 1.601 -3.399", "H 3.878 -0.032 0.791", "H -0.553 2.400 -1.258", "H -0.655 -2.478 -0.076"], "intermediate 1": ["O -0.604 1.664 2.764", "Ta -0.706 1.685 0.841", "O -0.431 3.606 0.623", "O -2.648 1.842 0.755", "O -0.656 -0.255 0.607", "Ta -0.168 -1.889 -0.296", "O -0.647 -0.866 -1.971", "O 0.740 -3.208 -1.379", "O -1.763 -2.907 0.016", "O 2.956 -1.204 0.080", "O 1.827 -0.695 -0.655", "O 0.943 -2.450 1.276", "O -0.942 1.637 -1.413", "O 1.284 1.516 0.389", "H 0.328 4.092 0.272", "H -3.177 1.961 -0.046", "H 1.504 -3.235 -1.972", "H -2.513 -2.609 0.554", "H 2.487 -1.775 0.746", "H -0.319 -1.176 -2.827", "H -0.615 0.857 3.301", "H 0.761 -2.010 2.121", "H -0.822 0.690 -1.757", "H -0.294 2.185 -1.883", "H 1.797 2.285 0.104", "H 1.678 0.258 -0.250"], "saddle 2": ["O 0.382 1.729 2.677", "Ta -0.492 1.635 0.967", "O -0.353 3.515 0.473", "O -2.298 1.779 1.658", "O -0.419 -0.288 0.820", "Ta -0.097 -1.948 -0.166", "O 0.399 -3.356 -1.386", "O -1.165 -1.037 -1.624", "O -1.480 -2.959 0.721", "O 2.876 -1.144 -0.816", "O 1.527 -0.748 -1.149", "O 1.440 -2.397 1.033", "O -1.538 1.434 -1.018", "O 1.250 1.449 -0.215", "H 0.158 3.962 -0.215", "H -3.108 1.808 1.129", "H -1.086 -1.345 -2.538", "H -1.995 -2.654 1.483", "H 2.710 -1.679 0.002", "H 0.846 -3.487 -2.232", "H 0.633 2.555 3.119", "H 1.506 -1.929 1.880", "H -1.432 0.493 -1.386", "H -1.251 2.050 -1.710", "H 1.556 2.171 -0.783", "H 1.433 0.389 -0.724"], "intermediate 2": ["O -0.871 -2.759 2.404", "Ta -0.820 -1.885 0.670", "O 1.203 -1.720 0.784", "O -0.738 -3.481 -0.419", "O -0.634 -0.488 -0.694", "Ta 0.072 1.139 -1.442", "O -1.484 1.761 -2.390", "O 0.943 0.400 -2.993", "O 1.933 0.463 -0.347", "O 0.169 3.125 0.902", "O -0.454 1.942 0.383", "O -0.872 -0.055 2.000", "O 1.132 2.840 -1.503", "O -2.771 -1.752 0.554", "H 1.675 -2.117 1.530", "H 0.106 -3.909 -0.630", "H -2.294 2.102 -1.984", "H -0.678 0.794 1.497", "H -0.786 -2.403 3.300", "H 1.759 -0.401 0.163", "H -0.294 -0.068 2.779", "H 1.870 0.339 -3.265", "H 2.092 2.839 -1.634", "H -3.254 -1.199 -0.076", "H 0.719 3.387 0.117", "H 2.279 1.104 0.294"], "saddle 3": ["O -1.870 -1.473 -0.224", "Ta 1.480 -1.118 -1.103", "O 0.204 -2.273 -1.594", "O 1.772 -1.217 0.903", "O 0.277 0.417 -0.493", "Ta -1.524 0.680 0.332", "O -3.055 0.353 1.485", "O -2.538 0.843 -1.352", "O -0.453 -0.435 1.979", "O -1.607 2.649 0.276", "O -0.804 2.231 1.440", "O 2.016 0.062 -2.600", "O 1.485 2.390 0.299", "O 3.094 -2.192 -1.364", "H 0.436 -0.807 1.667", "H 2.298 -1.958 1.236", "H -3.137 -0.273 2.218", "H -2.718 -1.627 -0.669", "H -1.151 -1.875 -0.807", "H 0.721 2.560 0.947", "H 1.437 0.799 -2.841", "H -2.727 1.733 -1.683", "H 1.055 1.467 -0.148", "H 3.987 -1.913 -1.111", "H 2.267 2.145 0.826", "H -0.944 -1.170 2.378"], "intermediate 3": ["O -2.220 -0.243 -0.391", "Ta -1.464 0.704 1.261", "O -2.946 0.495 2.495", "O -0.263 -1.397 -1.536", "O 0.307 0.909 -0.034", "Ta 1.596 -0.230 -1.235", "O 1.487 -1.559 0.564", "O 3.216 0.271 -0.235", "O 2.437 -1.720 -2.144", "O 2.096 1.287 -2.378", "O 0.854 0.645 -2.852", "O -0.846 -1.159 1.661", "O -2.162 2.346 0.504", "O -0.271 1.535 2.553", "H -2.686 2.535 -0.286", "H 0.659 1.812 0.033", "H 2.209 -1.404 1.195", "H -0.229 -2.324 -1.250", "H -3.632 1.173 2.588", "H -2.682 0.309 -1.040", "H -1.363 -1.921 1.357", "H 3.764 0.997 -0.566", "H -1.108 -0.985 -1.116", "H 0.657 1.780 2.433", "H 0.621 -1.458 1.075", "H 1.970 -2.395 -2.657"], "saddle 4": ["O -0.284 0.681 1.869", "Ta 0.116 -1.451 1.595", "O 1.365 -1.201 3.034", "O 0.563 -3.290 1.240", "O 1.190 -0.847 0.077", "Ta 0.535 1.507 -1.786", "O -0.109 3.145 -2.623", "O -0.888 0.085 -2.058", "O -0.732 1.971 -0.235", "O 1.814 0.178 -2.588", "O 1.355 1.184 -3.576", "O -1.421 -1.271 0.050", "O 1.964 2.179 -0.648", "O -1.431 -1.866 2.670", "H 1.550 -0.365 3.486", "H -0.861 0.965 2.594", "H 0.194 3.351 -3.520", "H 0.130 -4.041 1.675", "H -0.503 1.248 1.022", "H -1.241 -0.729 -0.801", "H -2.359 -1.181 0.278", "H -0.703 -0.538 -2.778", "H 2.629 1.599 -0.249", "H 1.183 -1.276 -0.792", "H -2.373 -1.989 2.486", "H -1.683 1.955 -0.420"], "the products' complex": ["O 2.203 -1.439 -3.101", "Ta 1.104 -1.941 -1.591", "O 2.537 -2.893 -0.708", "O 0.244 -3.477 -2.370", "O 1.943 -0.264 -0.382", "Ta -1.197 1.308 1.443", "O -0.518 1.911 3.180", "O -3.153 1.432 1.360", "O -1.036 -0.466 1.643", "O 0.415 1.755 0.283", "O -0.826 1.590 -0.532", "O 0.003 -2.367 0.293", "O -1.415 3.739 1.246", "O -0.270 -0.658 -1.823", "H 2.955 -2.805 0.160", "H -0.556 0.177 -1.357", "H -0.256 2.829 3.342", "H 1.371 0.518 -0.095", "H 1.891 -0.832 -3.789", "H -0.694 -3.519 -2.611", "H -0.419 -1.612 0.841", "H -3.588 2.245 1.062", "H 2.556 -0.464 0.342", "H -2.018 4.167 1.876", "H -1.702 4.042 0.370", "H 0.424 -2.977 0.918"], "intermediate 4": ["O -1.392 3.505 -0.233", "Ta -1.307 1.539 -0.299", "O -0.114 1.700 1.344", "O -2.027 1.530 -2.117", "O -0.689 -0.294 -0.302", "Ta 0.731 -1.631 -0.276", "O -0.251 -3.066 -1.205", "O 2.083 -2.818 0.499", "O 1.213 -0.463 1.581", "O 1.523 -1.306 -2.055", "O 2.060 -0.342 -1.075", "O -2.997 1.213 0.570", "O -0.645 -2.503 1.353", "O 0.646 1.868 -1.433", "H 0.231 2.549 1.651", "H -1.539 1.763 -2.919", "H 0.768 0.457 1.566", "H -0.098 -3.206 -2.150", "H -0.894 4.100 0.343", "H 1.275 1.093 -1.335", "H -3.297 0.328 0.831", "H 2.493 -2.753 1.372", "H -0.582 -3.467 1.466", "H 1.140 2.664 -1.181", "H -0.485 -2.122 2.233", "H 2.156 -0.337 1.771"], "saddle 5": ["O -1.946 3.261 -0.117", "Ta -1.227 1.451 -0.506", "O 0.059 1.742 1.344", "O -2.361 1.048 -2.026", "O -0.229 -0.220 -0.690", "Ta 0.926 -1.675 -0.166", "O -0.029 -3.196 -0.984", "O 2.304 -2.834 0.631", "O 1.312 -0.463 1.454", "O 1.890 -1.593 -1.945", "O 2.574 -0.559 -1.169", "O -2.439 0.749 0.871", "O -0.627 -2.306 1.300", "O 0.274 2.366 -1.418", "H 0.705 2.460 1.256", "H -3.054 1.652 -2.333", "H 0.603 0.884 1.492", "H 0.268 -3.506 -1.853", "H -1.541 4.069 -0.461", "H 2.246 0.287 -1.542", "H -2.411 0.972 1.812", "H 2.939 -2.576 1.313", "H -1.057 -1.581 1.787", "H 0.532 3.284 -1.255", "H -1.334 -2.860 0.926", "H 1.624 -0.858 2.280"]}, "run_times": ["search by a learned potential (OrbMol-v2) plus a model of solvation (26 atoms): 711 s on 32 vCPUs (AMD EPYC).", "convergence of saddles, with the descents to their ends, by B3LYP-D4 in C-PCM water, in PySCF, 16 runs (26 atoms): 652 to 2,191 s each on 16 vCPUs (AMD EPYC, Intel Xeon).", "relaxation of the lowest candidates by B3LYP-D4 in C-PCM water, in PySCF, 12 runs (26 atoms): 122 to 1,025 s each on 16 vCPUs (AMD EPYC, Intel Xeon).", "search by a learned potential (OrbMol-v2) plus a model of solvation, 5 runs (13 to 26 atoms): 121 to 3,299 s each on 16 vCPUs (AMD EPYC).", "vibrations by B3LYP-D4 in C-PCM water, in PySCF, 13 runs (26 atoms): 685 to 1,267 s each on 32 vCPUs (AMD EPYC, Intel Xeon).", "def2-TZVPD single points in PySCF, in four functionals in SMD water, and in ωB97M-V also in C-PCM and a vacuum, 24 runs (26 atoms): 793 to 1,151 s each on 8 vCPUs (AMD EPYC, Intel Xeon).", "relaxation of the lowest candidates by B3LYP-D4 in C-PCM water, in PySCF (13 atoms): 449 s on 8 vCPUs (AMD EPYC).", "vibrations by B3LYP-D4 in C-PCM water, in PySCF (13 atoms): 232 s on 16 vCPUs (AMD EPYC).", "relaxation of the lowest candidates by B3LYP-D4 in C-PCM water, in PySCF, 4 runs (4 to 13 atoms): 19 to 233 s each on 4 vCPUs (AMD EPYC).", "vibrations by B3LYP-D4 in C-PCM water, in PySCF, 4 runs (4 to 13 atoms): 13 to 184 s each on 4 vCPUs (AMD EPYC, Intel Xeon).", "search by a learned potential (OrbMol-v2) plus a model of solvation, 3 runs (4 to 9 atoms): 60 to 205 s each on 4 vCPUs (AMD EPYC).", "def2-TZVPD single points in PySCF, in four functionals in SMD water, and in ωB97M-V also in C-PCM and a vacuum, 5 runs (4 to 13 atoms): 22 to 359 s each on 4 vCPUs (AMD EPYC, Intel Xeon)."]}